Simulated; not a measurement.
{"formula": "FeCr2O4", "space_group": "Fd-3m", "property": "relaxed structure and ground state", "method": {"name": "r²SCAN", "program": "VASP 6.6.1", "in_general": "The crystal is relaxed with density functional theory in VASP, a plane-wave PAW code, using r²SCAN, a meta-GGA functional, with spin. DFT starts from a learned potential's guess (PET-MAD or PET-OMat) where that lies near the starting structure, and from the starting structure too where the guess goes far. A few collinear magnetic orders are tried wherever a moment survives, and the relaxation keeps the starting symmetry unless such an order lowers it. All this is at 0 K, for perfectly ordered crystals, without zero-point energy, spin–orbit coupling, a Hubbard U or long-range dispersion forces. VASP gives the energies, forces and stresses, and our own optimiser moves the atoms and the cell, with the stress corrected for the finite cutoff."}, "caution": "Some of these results are doubtful; see the notes after them.", "values": {"volume_Å3_per_atom": 10.41, "density_g_per_cm3": 5.1, "formation_energy_eV_per_atom": -2.156, "cohesive_energy_eV_per_atom": 5.42, "band_gap_eV": 0.77, "least_direct_gap_eV": 0.77, "magnetic_order": "antiferromagnetic", "net_spin_moment_μB_per_formula_unit": 0.0, "largest_atomic_spin_moment_μB": 3.25}, "structure": {"origin_choice": 2, "cell": {"a": 8.354}, "sites": [["Fe", "8a", 0.125, 0.125, 0.125], ["Cr", "16d", 0.5, 0.5, 0.5], ["O", "32e", 0.2616, 0.2616, 0.2616]], "relaxed_in": "r²SCAN", "starting_structure": "a measured one from the Crystallography Open Database", "before_relaxation": {"space_group": "Fd-3m", "origin_choice": 2, "cell": {"a": 8.376}, "sites": [["Fe", "8a", 0.125, 0.125, 0.125], ["Cr", "16d", 0.5, 0.5, 0.5], ["O", "32e", 0.2627, 0.2627, 0.2627]]}}, "measured": ["Measured at an unlisted temperature: a = 8.376 Å (Lenaz et al., Physics and Chemistry of Minerals, 2004; COD 9007325). The relaxed volume is 0.8% smaller. In the measured cell, the relaxed fractional coordinates put every atom within 0.02 Å of its measured place."], "notes_on_the_results": {"notes": ["Relaxed FeCr₂O₄: space group Fd-3m, 14 atoms in the primitive cell, 10.41 Å³ per atom, 5.10 g/cm³", "Neighbours: Fe has 4 O at 1.98 Å [FeO₄ tetrahedron]. Cr has 6 O at 2.00 Å [CrO₆ octahedron, angles 84 to 96°]. O has 1 Fe at 1.98 Å and 3 Cr at 2.00 Å. The shortest Cr–Cr distance is 2.95 Å, Fe–Cr 3.46 Å and Fe–Fe 3.62 Å.", "Formation energy: −2.156 eV per atom, from ferromagnetic bcc Fe (space group Im-3m), antiferromagnetic bcc Cr (space group Im-3m) and O₂ molecules.", "Cohesive energy: 5.42 eV per atom, from free atoms. The elements' own are Fe 4.66, Cr 3.47, O 2.81.", "Magnetism: undecided, since the states that were compared may fill their orbitals differently. The results here are for the one that ends lowest, which is antiferromagnetic, with no net moment. Spins are opposed in 7/12 of the Cr–Cr pairs at 2.95 Å and in 5/8 of the Cr–Fe pairs at 3.46 Å. The moments within atomic spheres, whose radii are about 0.4 of each atom's shortest bond and so grow with it, are Fe ±3.24, Cr ±2.41, O ±0.05 μB.", "This is the lowest state found from 21 collinear starts. On the structure to which parallel spins first relaxed, rougher runs with fewer k-points give the states these energies in meV per Fe or Cr atom, by the share of pairs that are opposed: this order (7/12 of Cr–Cr at 2.96 Å and 1/4 of Fe–Fe at 3.63 Å), −115; 2/3 of Cr–Cr at 2.96 Å and half of Fe–Fe at 3.63 Å, −110; 2/3 of Cr–Cr at 2.96 Å and none of Fe–Fe at 3.63 Å, −104; Cr opposed to Fe, −78; parallel, 0. With each relaxed and with the full k-points, this state lies 63 meV per Fe or Cr atom below parallel spins. The list leaves out further states, from −102 up. In the list, the states at −78 and 0 are metals.", "The starting symmetry leaves electrons in a partly filled degenerate level, which this order's lower symmetry splits. Parallel spins weren't found with it split alike, so the difference between the two isn't a coupling of spins alone, and isn't counted as one.", "This order strains the crystal by up to 0.4% and shifts atoms by up to 0.06 Å, which is averaged out in the structure above. Before that averaging, half of Fe has 4 O (2 at 1.97 and 2 at 1.98 Å) and half has 4 O (1 at 1.94, 1 at 1.96 and 2 at 2.01 Å); Cr has 6 O (4 at 1.99, 1 at 2.00 and 1 at 2.01 Å).", "Band gap (r²SCAN): 0.77 eV, direct. That is in the zone of the magnetic cell, which is twice as large as the crystal's primitive cell and folds its bands."]}, "run_times": {"this_calculation": ["VASP, r²SCAN single point, 21 runs (14 atoms): from 2.2 min (3×3×3 k-mesh, spin-polarised, light settings) to 11 min (4×4×4 k-mesh, spin-polarised, light settings) on 4 vCPUs (Intel Xeon), summing to 2.4 h.", "VASP, r²SCAN single point, 7 runs (28 atoms, 64 k-points, spin-polarised): from 9.8 min (light settings) to 99 min on 16 vCPUs, summing to 4.0 h.", "The learned potential PET-OMat, finite-difference Hessian to precondition DFT's relaxation, 5 runs: from 8 s (14 atoms) to 16 s (28 atoms) on 4 vCPUs, summing to 58 s.", "VASP, r²SCAN relaxation, 5 runs (spin-polarised): from 4.3 min (14 atoms, 5×5×5 k-mesh, 1 step) to 1.9 h (28 atoms, 32 k-points, 15 steps) on 16 vCPUs, summing to 3.1 h.", "VASP, r²SCAN single point with band energies (28 atoms, 64 k-points, bands at 189 k-points, spin-polarised): 4.3 h on 16 vCPUs (AMD EPYC).", "Together these used 191 vCPU-hours."]}}